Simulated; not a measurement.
{"formula": "BaSrLa2Se4", "space_group": "P2/m", "property": "band gap", "method": {"name": "HSE06, without phonons or spin–orbit coupling", "program": "dft", "known_error": "In our tests HSE06 closed several narrow gaps, of up to 0.3 eV, and an optical one of 0.75 eV. A zero can also be false where the real crystal has a lower symmetry."}, "notes": ["The calculation keeps the crystal's symmetry, so it could miss a gap that needs orbitals or charges to order, or atoms to pair."], "structure": {"cell": {"a": 7.596, "b": 4.374, "c": 7.709, "beta": 109.11}, "sites": [["Ba", "1a", 0, 0, 0], ["Sr", "1e", 0.5, 0.5, 0], ["La", "1f", 0, 0.5, 0.5], ["La", "1g", 0.5, 0, 0.5], ["Se", "2m", 0.2535, 0, 0.7405], ["Se", "2n", 0.2621, 0.5, 0.2652]], "relaxed_in": "r²SCAN+rVV10", "starting_structure": "a calculated one from the Alexandria database"}, "values": {"band_gap_eV": 0.0}, "ground_state": {"method": "r²SCAN+rVV10", "program": "dft", "energy_above_hull_meV_per_atom": 46, "band_gap_eV": 0.0, "magnetic_order": "none"}, "run_times": {"this_property": ["HSE06 single point with band energies (8 atoms, 54 k-points, bands at 11 k-points): 28 s on 16 vCPUs (AMD EPYC)."]}}